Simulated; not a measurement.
{"formula": "Ag3WO3F3", "space_group": "R3", "property": "dielectric response", "method": {"name": "r²SCAN perturbation theory, at 0 K", "program": "dft", "known_error": "In our tests against measurements, in r²SCAN, electronic permittivities under 5, in transition metals' compounds, were typically 10% off (4 crystals), and static ones under 20 were 4% off (85, mostly measured at room temperature)."}, "notes": ["The indices and the reflectance, at normal incidence, hold well below the gap and above the vibrations, and the polarisability is by Clausius and Mossotti's relation. A single permittivity is a mean over directions, and the single index and the reflectance follow from the mean electronic permittivity. The principal indices are listed lowest first, and the birefringence is their spread.", "Tensors have x along a and y in the plane of a and b, and a Born tensor is that of the atom at its site's listed position, with a row for each direction of the field. An element's sites are numbered in the structure's order.", "The listed frequencies are harmonic, at Γ and transverse, with each degenerate set given once. Stability away from Γ wasn't calculated.", "The static permittivity is for a cell that keeps its shape, so it leaves out any part from a piezoelectric strain.", "The values leave out spin–orbit coupling.", "The remaining notes are on the crystal's structure and ground state.", "r²SCAN puts Cu's and Ag's filled d levels too high, so such a compound's gap is typically 0.8 to 1.5 eV too narrow, and can close."], "caution": "The crystal's structure or ground state is in some doubt; see the notes after the results.", "values": {"static_permittivity": 16.0, "electronic_permittivity": 4.01, "ionic_permittivity": 12.0, "refractive_index": 2.0, "principal_refractive_indices": [1.87, 2.064, 2.064], "birefringence": 0.194, "reflectance_below_the_gap": 0.111, "electronic_polarisability_Å3_per_formula_unit": 16.8, "static_permittivity_tensor": [[12.7, 0, 0], [0, 12.7, 0], [0, 0, 22.6]], "electronic_permittivity_tensor": [[4.26, 0, 0], [0, 4.26, 0], [0, 0, 3.5]], "born_charges_e": [{"site": "Ag1", "mean": 1.45, "tensor": [[1.57, 0.04, 0], [-0.04, 1.57, 0], [0, 0, 1.22]]}, {"site": "Ag2", "mean": 1.41, "tensor": [[1.54, -0.17, 0], [0.17, 1.54, 0], [0, 0, 1.16]]}, {"site": "Ag3", "mean": 1.35, "tensor": [[1.43, 0.19, 0], [-0.19, 1.43, 0], [0, 0, 1.2]]}, {"site": "W", "mean": 5.69, "tensor": [[6.26, -0.07, 0], [0.07, 6.26, 0], [0, 0, 4.55]]}, {"site": "O", "mean": -1.89, "tensor": [[-1.49, 0.9, 0.42], [0.87, -3.02, -0.82], [0.19, -0.5, -1.16]]}, {"site": "F", "mean": -1.41, "tensor": [[-1.76, -0.04, -0.72], [-0.02, -0.93, 0.11], [-0.66, 0.16, -1.55]]}], "infrared_active_frequencies_cm-1": [33, 41, 57, 77, 89, 108, 130, 170, 193, 256, 278, 300, 328, 365, 402, 437, 766, 885], "permittivity_that_each_adds": [4.46, 1.19, 0.01, 1.3, 0.04, 0.03, 2.2, 0.62, 0.0, 0.12, 0.81, 0.07, 0.1, 0.15, 0.08, 0.28, 0.5, 0.02], "other_optical_frequencies_cm-1": [], "highest_polar_longitudinal_frequency_cm-1": 894}, "structure": {"cell": {"a": 5.949, "c": 13.728}, "sites": [["Ag", "3a", 0, 0, 0], ["Ag", "3a", 0, 0, 0.2253], ["Ag", "3a", 0, 0, 0.4865], ["W", "3a", 0, 0, 0.7554], ["O", "9b", 0.0261, 0.2817, 0.8123], ["F", "9b", 0.0957, 0.6925, 0.3183]], "relaxed_in": "r²SCAN", "starting_structure": "a calculated one, made by putting other elements into a structure from the Materials Project or the Crystallography Open Database and relaxing it with the learned potential PET-OMat"}, "ground_state": {"method": "r²SCAN", "program": "dft", "energy_above_hull_meV_per_atom": 0, "magnetic_order": "none"}, "notes_on_the_results": {"notes": ["Of the 12.0 that the ions add to the mean permittivity, 4.46 comes from the vibration at 33 cm⁻¹ (kinetic energy 79% Ag and 11% W), 2.20 from that at 130 cm⁻¹ (46% Ag, 30% F and 19% W) and 1.30 from that at 77 cm⁻¹ (67% Ag and 17% W). The polar vibrations' mean frequency, weighted by what each adds and taken over inverse squares, is 48 cm⁻¹.", "The lowest optical vibration's kinetic energy is 79% Ag and 11% W, and the highest one's 95% O.", "The remaining notes are on the crystal's structure and ground state.", "The crystal's relaxation moved far from the starting structure."]}, "run_times": {"this_property": ["r²SCAN DFPT Γ-point phonons, permittivity and Born charges with their ground state (10 atoms, 5×5×5 k-mesh, further k-points of its own for the field's response): 25 s on 16 vCPUs (AMD EPYC)."]}}